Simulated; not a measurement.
{"formula": "Mg3AsN", "space_group": "Pm-3m", "property": "spin–orbit splittings at the band edges", "method": {"name": "r²SCAN with spin–orbit coupling", "program": "dft", "known_error": "In our tests on 11 semiconductors with no atom heavier than tellurium, r²SCAN's split-off energies were typically 5% under the measured ones (in Carrier and Wei, arXiv:cond-mat/0403409), while its gaps are usually too narrow, and its spin splittings have had only one test against measurement (Sakano et al., arXiv:1205.3005)."}, "notes": ["The bands, and so the gap, were made self-consistent with spin–orbit coupling, with no atom moved.", "The crystal has an inversion, which with time reversal keeps every level twofold, so no band's spins are split.", "The remaining notes are on the crystal's structure and ground state.", "The gap in r²SCAN is typically 20 to 30% too narrow, by our tests."], "structure": {"cell": {"a": 4.204}, "sites": [["Mg", "3c", 0, 0.5, 0.5], ["As", "1a", 0, 0, 0], ["N", "1b", 0.5, 0.5, 0.5]], "relaxed_in": "r²SCAN", "starting_structure": "a calculated one from the Materials Project"}, "values": {"r²SCAN_gap_without_the_coupling_eV": 2.08, "r²SCAN_gap_with_the_coupling_eV": 2.01, "valence_top_at": "Γ", "conduction_bottom_at": "Γ", "valence_split_off_energy_eV": 0.2, "valence_spin_splitting_meV": 0, "valence_spin_splitting_coefficient_α_eV_Å": 0, "conduction_spin_splitting_meV": 0, "conduction_spin_splitting_coefficient_α_eV_Å": 0}, "ground_state": {"method": "r²SCAN", "program": "dft", "energy_above_hull_meV_per_atom": 0, "magnetic_order": "none"}, "notes_on_the_results": {"notes": ["Without the coupling, the valence edge at Γ is a threefold level. With it, the edge there is fourfold, counting spins, and a twofold level lies 202 meV lower, which is the split-off energy.", "Without the coupling, the conduction edge isn't a threefold level that lies clear of the other bands, so it gets no split-off energy."]}, "run_times": {"this_property": ["r²SCAN+SOC single point with band energies (5 atoms, 128 k-points, with a search for the band edges over many further k-points): 6 s on 16 vCPUs (AMD EPYC)."]}}